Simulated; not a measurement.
{"formula": "La2Ni7Ga12", "space_group": "P-6", "property": "relaxed structure and formation energy", "method": {"name": "r²SCAN", "program": "dft", "known_error": "On alloys and other crystals with few anions or none in our tests, it missed measured formation enthalpies by 0.05 eV per atom and volumes by 1.5% on average. Its competing phases and elements may have used any of our builds. Put on one zero, their energies agreed within 0.13 meV per atom in nine of ten, but about one magnetic run in fifty ended in another state."}, "notes": ["A learned potential took the relaxation's first steps, and DFT finished it. No distortion of lower symmetry was looked for, except any that an order of spins or orbitals brings, so the crystal may be unstable against one.", "The hull is built from a list of measured and predicted phases of these elements, in the same method. Most of those were relaxed by a learned potential and then loosely by DFT, which in a few left the potential's cell as it was.", "In our tests the cohesive energies of 22 transition metals missed by 0.4 eV per atom on average, and a compound carries its elements' errors in proportion.", "The states at the Fermi level are averaged over about 0.1 eV.", "A label such as La1 counts that element's sites, in the structure's order.", "The formation energy is relative to double hcp La, ferromagnetic fcc Ni and α-Ga.", "Our list of phases has no other structure of this formula, so none was compared."], "structure": {"cell": {"a": 9.555, "c": 4.06}, "sites": [["La", "1a", 0, 0, 0], ["La", "1d", "1/3", "2/3", 0.5], ["Ni", "1e", "2/3", "1/3", 0], ["Ni", "3j", 0.0116, 0.4519, 0], ["Ni", "3k", 0.2518, 0.2466, 0.5], ["Ga", "3j", 0.1493, 0.7591, 0], ["Ga", "3j", 0.3789, 0.2107, 0], ["Ga", "3k", 0.0159, 0.2764, 0.5], ["Ga", "3k", 0.5468, 0.4192, 0.5]], "relaxed_in": "r²SCAN", "before_relaxation": {"source": "a guess, made by putting other elements into a known structure and scaling its cell", "space_group": "P-6", "cell": {"a": 9.728, "c": 4.137}, "sites": [["La", "1a", 0, 0, 0], ["La", "1d", "1/3", "2/3", 0.5], ["Ni", "1e", "2/3", "1/3", 0], ["Ni", "3j", 0.0161, 0.4512, 0], ["Ni", "3k", 0.2521, 0.2431, 0.5], ["Ga", "3j", 0.1442, 0.7573, 0], ["Ga", "3j", 0.3814, 0.2078, 0], ["Ga", "3k", 0.0187, 0.2794, 0.5], ["Ga", "3k", 0.5462, 0.4186, 0.5]]}}, "values": {"formation_energy_eV_per_atom": -0.479, "energy_above_hull_meV_per_atom": 57, "cohesive_energy_eV_per_atom": 4.03, "band_gap_eV": 0.0, "states_at_fermi_level_per_eV_per_atom": 0.27, "unenhanced_sommerfeld_coefficient_mJ_per_K2_per_mol_of_atoms": 0.63, "density_g_per_cm3": 7.89, "volume_Å3_per_atom": 15.29, "magnetic_order": "none", "dimensions_of_bonding": 3, "is_polar": false, "nearest_neighbours_Å": {"Ni–Ga": 2.39, "La–Ga": 3.09, "La–Ni": 3.13}, "neighbours": {"La1": "6 Ni at 3.13 Å and 12 Ga (3 at 3.14, 3 at 3.26 and 6 at 3.27 Å)", "La2": "9 Ga (6 at 3.09 and 3 at 3.43 Å) and 6 Ni at 3.39 Å", "Ni1": "9 Ga (3 at 2.39 and 6 at 2.65 Å) and 3 Ni at 2.90 Å [distorted anticuboctahedron]", "Ni2": "8 Ga at 2.43 to 2.89 Å, 1 Ni at 2.90 Å and 2 La at 3.39 Å", "Ni3": "7 Ga at 2.41 to 2.55 Å and 2 La at 3.13 Å", "Ga1": "4 Ni (2 at 2.48, 1 at 2.54 and 1 at 2.55 Å), 3 Ga (1 at 2.63 and 2 at 2.76 Å) and 3 La (2 at 3.09 and 1 at 3.26 Å)", "Ga2": "5 Ni (4 at 2.39 to 2.48 and 1 at 2.89 Å), 5 Ga (1 at 2.63, 2 at 2.73 and 2 at 2.76 Å) and 1 La at 3.14 Å", "Ga3": "4 Ni (1 at 2.41, 1 at 2.55 and 2 at 2.65 Å), 5 Ga (1 at 2.65 and 4 at 2.76 Å) and 3 La (2 at 3.27 and 1 at 3.43 Å)", "Ga4": "5 Ni (2 at 2.43, 1 at 2.45 and 2 at 2.65 Å) and 5 Ga (1 at 2.65, 2 at 2.73 and 2 at 2.96 Å)"}, "lowest_mixture_of_other_formulas": [{"formula": "Ni2Ga3", "space_group": "P-3m1", "share_of_atoms": 0.476, "formation_energy_eV_per_atom": -0.426, "structure_is_from": "the Materials Project"}, {"formula": "LaNi2Ga3", "space_group": "Cmcm", "share_of_atoms": 0.286, "formation_energy_eV_per_atom": -0.612, "structure_is_by_analogy": true}, {"formula": "LaNiGa3", "space_group": "I4mm", "share_of_atoms": 0.238, "formation_energy_eV_per_atom": -0.665, "structure_is_from": "OQMD"}], "energy_above_that_mixture_meV_per_atom": 57}, "notes_on_the_results": {"notes": ["No lower state came from starting with parallel or opposed spins."]}, "run_times": {"relaxation_and_ground_state": ["The learned potential PET-OMat, first guess at the structure, which DFT may not use (21 atoms): 9 s on 4 vCPUs (Intel Xeon).", "r²SCAN single point, 3 runs (21 atoms): from 36 s (144 k-points, light settings) to 97 s (54 k-points, spin-polarised) on 4 vCPUs (Intel Xeon), summing to 3.1 min.", "r²SCAN single point, 9 runs: from 8 s (21 atoms, 144 k-points, spin-polarised, light settings) to 2.8 min (42 atoms, 80 k-points, spin-polarised, light settings) on 16 vCPUs, summing to 9.9 min.", "r²SCAN relaxation (21 atoms, 144 k-points, 5 steps): 9 s on 16 vCPUs (AMD EPYC).", "r²SCAN single point with band energies (21 atoms, 160 k-points, bands at 109 k-points): 44 s on 16 vCPUs (Intel Xeon).", "Together these used 3.1 vCPU-hours."]}}